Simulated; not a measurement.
{"subject": "Segregation of Mo in place of Ni to the Σ3 (112)[1-10] symmetric tilt boundary of NiAl (CsCl type)", "series": ["Guests in place of Ni at the Σ3 (112)[1-10] symmetric tilt boundary of NiAl (CsCl type), in which the guest changes", "Mo in place of Ni at the grain boundaries of NiAl (CsCl type), in which the boundary changes"], "method": "Plane-wave PAW r²SCAN, at a cutoff of 480 eV, with no spin–orbit coupling, zero-point energy or entropy. The periodic cell has 176 sites and one guest for every 0.80 nm² of the boundary, 9.5 Å from its images. Its size is fixed, and its second boundary, whose atoms are held, is 13.0 Å away. The learned potential PET-MAD proposed forms at the boundary from 33 starts. r²SCAN relaxed 4 of those forms, mostly the likeliest to be lowest. The perfect crystal, in a cell of 128 sites, was searched likewise. Throughout, the perfect crystal included, the guest replaces one Ni atom. It may prefer another sort of site, which isn't compared here. A guest beside a vacancy wasn't tried, and a large one may lie lower there. Relaxations ran to 0.015 eV/Å, looser than the program's default, on 5 k-points with a Gaussian smearing of 0.25 eV. Each energy is a single point on 29 k-points, at a smearing of 0.15 eV, with a search for lower electronic states, extrapolated to no smearing. In those the program solves a few k-points and interpolates to the rest, which isn't its default, and the search's trials take a coarser mesh. The other cells' meshes are about as dense. The other methods are such single points on r²SCAN's lowest structures, scaled to their own volume of NiAl: PBEsol (360 eV, lengths × 0.9993) and RPBE (360 eV, lengths × 1.0186). Neighbours are an element's atoms up to 1.25 times as far as its nearest. A Bader charge is left out where the program warned that the basins are ill-defined. A segregation energy is a form's energy less that of the guest's lowest form in the perfect crystal, so a negative one means that the boundary binds it. The perfect crystal's lowest form was also relaxed in r²SCAN in a cell of 432 sites. That changes its lowest energy by -0.12 eV in r²SCAN, and the segregation energies count from there. PBEsol and RPBE take r²SCAN's change. Whether the guest would dissolve or precipitate isn't tested.", "known_errors": "In our tests on 6 cases in conducting compounds, twice the area moved the lowest segregation energy by 0.03 eV on average (3% of the mean size, and at most 0.05 eV), and the change in the work of separation by 0.02 eV on average (2% of the mean size, and at most 0.03 eV). Harder searches on other potentials found a form over 0.05 eV lower, in the bulk or at the boundary, in 1 of 20 random cases, and on the faces in 1 of 20. The wider cells were of NiAl, RuAl and TiN, the searches were in those, ZrN and TaN, and neither had a silicide or an antisite. ", "lab_check": "Too few measurements could be compared to pass or fail our segregation energies in conducting compounds. Against the only one, a loosely measured free energy in NiAl, r²SCAN bound the guest too strongly, by 438% of the measured size.", "clean_boundary": {"method": "r²SCAN", "crystal": "CsCl type", "sigma": 3, "disorientation_deg": 60.0, "energy_J_m2": 0.427, "excess_volume_A": 0.12, "work_of_separation_J_m2": 3.9, "roomiest_hole_radius_A": 1.81, "roomiest_hole_radius_in_the_bulk_A": 1.6, "repeat_in_coincidence_cells": 1, "found_by": "A search of 1,011 trials on interatomic potentials, ranked by the learned PET-MAD, varied the grains' slide, the boundary's number of atoms and its repeat, at the crystal's composition. r²SCAN relaxed the lowest candidates, and this is the lowest of those that ended soundly, or the simplest that ties with it."}, "in_the_perfect_crystal": [{"form": "in place of Ni", "r²SCAN": {"site_without_the_guest": {"neighbours": "8 Al at a mean 2.48 Å and 6 Ni at a mean 2.86 Å", "Voronoi_volume_A3": 11.7}, "guest_to_neighbours_A": {"Al": [2.54, 2.55, 2.55, 2.55, 2.55, 2.55, 2.55, 2.55], "Ni": [2.9, 2.9, 2.9, 2.9, 2.9, 2.9]}, "guest_Voronoi_volume_A3": 12.6, "largest_move_of_the_host_A": 0.07, "guest_Bader_charge_e": -2.76, "guest_Hirshfeld_moment_muB": 0.0}, "PBEsol": {"guest_Hirshfeld_moment_muB": 0.0}, "RPBE": {"guest_Hirshfeld_moment_muB": 0.0}}], "at_the_boundary": [{"form": "in place of Ni, on the plane (the roomiest site)", "such_places_per_nm2": 4.98, "r²SCAN": {"site_without_the_guest": {"neighbours": "8 Al at a mean 2.52 Å and 6 Ni at a mean 2.88 Å", "Voronoi_volume_A3": 12.3}, "guest_to_neighbours_A": {"Al": [2.51, 2.58, 2.59, 2.59, 2.63, 2.63, 2.63, 2.63], "Ni": [2.83, 2.83, 2.83, 2.83, 2.97, 2.97]}, "guest_Voronoi_volume_A3": 13.1, "largest_move_of_the_host_A": 0.12, "guest_Bader_charge_e": -2.56, "guest_Hirshfeld_moment_muB": 0.0, "segregation_energy_eV": -0.32}, "PBEsol": {"guest_Hirshfeld_moment_muB": 0.0}, "RPBE": {"guest_Hirshfeld_moment_muB": 0.0}}, {"form": "in place of Ni, 1.3 Å from the plane", "such_places_per_nm2": 9.96, "r²SCAN": {"site_without_the_guest": {"neighbours": "7 Al at a mean 2.49 Å and 6 Ni at a mean 2.80 Å", "Voronoi_volume_A3": 12.0}, "guest_to_neighbours_A": {"Ni": [2.47, 2.89, 2.89, 2.9, 2.9, 3.0], "Al": [2.56, 2.57, 2.58, 2.58, 2.58, 2.58, 2.62]}, "guest_Voronoi_volume_A3": 13.1, "largest_move_of_the_host_A": 0.13, "guest_Bader_charge_e": -2.09, "guest_Hirshfeld_moment_muB": 0.0, "segregation_energy_eV": -0.09}}, {"form": "in place of Ni, 2.4 Å from the plane", "such_places_per_nm2": 9.96, "r²SCAN": {"site_without_the_guest": {"neighbours": "8 Al at a mean 2.48 Å and 6 Ni at a mean 2.88 Å", "Voronoi_volume_A3": 11.8}, "guest_to_neighbours_A": {"Al": [2.52, 2.52, 2.53, 2.54, 2.55, 2.55, 2.57, 2.58], "Ni": [2.89, 2.89, 2.89, 2.91, 2.91, 2.95]}, "guest_Voronoi_volume_A3": 12.6, "largest_move_of_the_host_A": 0.08, "guest_Bader_charge_e": -2.76, "guest_Hirshfeld_moment_muB": 0.0, "segregation_energy_eV": -0.06}}, {"form": "in place of Ni, 3.6 Å from the plane (the tightest site)", "such_places_per_nm2": 9.96, "r²SCAN": {"site_without_the_guest": {"neighbours": "8 Al at a mean 2.47 Å and 6 Ni at a mean 2.86 Å", "Voronoi_volume_A3": 11.6}, "guest_to_neighbours_A": {"Al": [2.52, 2.53, 2.53, 2.53, 2.53, 2.54, 2.56, 2.56], "Ni": [2.87, 2.88, 2.88, 2.91, 2.92, 2.92]}, "guest_Voronoi_volume_A3": 12.5, "largest_move_of_the_host_A": 0.09, "guest_Hirshfeld_moment_muB": 0.0, "segregation_energy_eV": 0.07}}], "lowest_form": {"segregation_energy_eV": {"r²SCAN": -0.32, "PBEsol": -0.33, "RPBE": -0.28}, "agreement": "The methods agree on the sign. In r²SCAN, PBEsol and RPBE the boundary binds the guest. They span 0.05 eV, or 15% of the largest."}, "cohesion": {"method": "The cell is parted at a weak cut, though not the weakest, by 13 Å of vacuum, with a dipole correction, and relaxed. The change in the work of separation is the guest's energy on the faces less that in its lowest form at the boundary (Rice and Wang's measure), so a positive one strengthens it and a negative one embrittles it. This is ideal brittle parting, with no plasticity, and it matters only as far as the guest gathers there. r²SCAN relaxed 3 of the potential's forms on the faces.", "lab_check": "Too few measurements could be compared to pass or fail our changes to cohesion in conducting compounds. r²SCAN had the right sign for 0 of 2 guests that mechanical tests find to strengthen NiAl's boundaries, or for 2 of 2 with the guest left where the cut finds it. No other compound was checked.", "with_the_guest_in_its_lowest_form_on_or_just_under_either_face": {"form": "in place of Ni, 0.8 Å beneath the outermost plane of a face that ends in Al and Ni, though open to the vacuum", "r²SCAN": {"site_without_the_guest": {"neighbours": "7 Al at a mean 2.48 Å and 5 Ni at a mean 2.82 Å", "Voronoi_volume_A3": 13.9}, "guest_to_neighbours_A": {"Al": [2.55, 2.56, 2.57, 2.57, 2.65, 2.65, 2.69], "Ni": [2.67, 2.67, 3.02, 3.02, 3.02]}, "largest_move_of_the_host_A": 0.21, "guest_Bader_charge_e": -1.59, "guest_Hirshfeld_moment_muB": 0.0, "change_in_work_function_eV": 0.06, "segregation_energy_eV": -0.21}, "PBEsol": {"guest_Hirshfeld_moment_muB": 0.0}, "RPBE": {"guest_Hirshfeld_moment_muB": 0.0}, "change_in_work_of_separation_eV_per_guest": {"r²SCAN": 0.1, "PBEsol": 0.13, "RPBE": 0.19}, "at_this_coverage": {"r²SCAN": {"J_m2": 0.02, "percent_of_the_clean_work": 0.5}}, "agreement": "The methods agree on the sign. In r²SCAN, PBEsol and RPBE it raises the work of this parting, which may not be the easiest. They span 0.09 eV, or 47% of the largest."}, "with_the_guest_left_where_that_cut_finds_it": {"form": "in place of Ni, 0.2 Å beyond the outermost plane of a face that ends in Al and Ni", "r²SCAN": {"site_without_the_guest": {"neighbours": "5 Al at a mean 2.41 Å and 3 Ni at a mean 2.73 Å"}, "guest_off_that_site_A": 0.38, "guest_to_neighbours_A": {"Al": [2.54, 2.6, 2.61, 2.61, 2.62], "Ni": [2.8, 2.81, 3.09]}, "largest_move_of_the_host_A": 0.2, "guest_Bader_charge_e": -1.43, "guest_Hirshfeld_moment_muB": 1.49, "change_in_work_function_eV": -0.09, "segregation_energy_eV": 0.15}, "PBEsol": {"guest_Hirshfeld_moment_muB": 0.0}, "RPBE": {"guest_Hirshfeld_moment_muB": 0.61}, "change_in_work_of_separation_eV_per_guest": {"r²SCAN": 0.47, "PBEsol": 0.65, "RPBE": 0.65}, "at_this_coverage": {"r²SCAN": {"J_m2": 0.09, "percent_of_the_clean_work": 2.4}}, "agreement": "The methods agree on the sign. In r²SCAN, PBEsol and RPBE it raises the work of this parting, which isn't the easiest. They span 0.18 eV, or 28% of the largest."}}, "structure": {"about": "The lowest form at the boundary, relaxed in r²SCAN, in Å, from the guest outwards. The boundary is normal to z.", "cell": [[8.1, 4.96, 0.0], [-8.1, 4.96, 0.0], [0.0, 0.0, 25.951]], "atoms": "Mo 0.00 0.00 0.00; Al 0.00 -2.51 0.00; Al 0.00 2.58 0.00; Al 0.00 -0.73 -2.49; Al 0.00 -0.73 2.49; Al -2.06 0.96 1.32; Al 2.07 0.96 1.32; Al -2.06 0.96 -1.32; Al 2.07 0.96 -1.32; Ni -2.01 -1.52 -1.28; Ni -2.01 -1.52 1.28; Ni 2.02 -1.52 -1.28; Ni 2.01 -1.52 1.28; Ni 0.00 1.78 2.38; Ni 0.00 1.78 -2.38; Ni 0.00 -3.21 -2.41; Ni 0.00 -3.21 2.41; Ni 4.09 0.10 0.00; Ni -4.09 0.10 0.00; Ni -2.04 0.10 -3.62; Ni 2.04 0.10 3.62; Ni 2.04 0.10 -3.62; Ni -2.04 0.10 3.62; Ni -2.03 3.47 1.27; Ni 2.03 3.47 1.26; Ni -2.03 3.48 -1.27; Ni 2.04 3.48 -1.27; Al -4.03 -2.36 0.00; Al 4.03 -2.36 0.00; Al 2.03 -2.37 -3.59; Al -2.03 -2.37 3.59; Al -2.03 -2.37 -3.59; Al 2.03 -2.37 3.59; Al -4.05 -0.70 -2.40; Al -4.05 -0.70 2.40; Al 4.05 -0.70 2.40; Al 4.05 -0.70 -2.40; Al 0.00 0.93 4.75; Al 0.00 0.93 -4.75; Al -2.04 2.59 3.57; Al -2.04 2.60 -3.57; Al 2.04 2.59 3.57; Al 2.04 2.60 -3.57; Al 0.00 4.23 2.40; Al 0.00 4.24 -2.40; Ni 0.00 -4.91 0.00; Ni 0.00 -1.56 -4.78; Ni 0.00 -1.56 4.78; Ni -4.07 1.80 -2.34; Ni -4.07 1.80 2.35; Ni 4.08 1.80 2.34; Ni 4.08 1.80 -2.35; Ni 0.00 3.39 4.72; Ni 0.00 3.39 -4.72; Al 0.00 -4.04 -4.75; Al 0.00 -4.04 4.75; Al -6.08 0.94 -1.31; Al 6.08 0.93 1.31; Al -6.08 0.94 1.31; Al 6.08 0.94 -1.32; Al -4.06 0.95 -4.74; Al -4.06 0.95 4.74; Al -2.03 -0.72 -5.93; Al 4.06 0.94 4.74; Al -2.03 -0.72 5.93; Al 2.03 -0.72 5.93; Al 2.03 -0.72 -5.93; Al 4.06 0.95 -4.74; Ni -4.05 -1.54 4.75; Ni -4.05 -1.54 -4.75; Ni 4.05 -1.54 -4.75; Ni 4.05 -1.54 4.75; Ni -2.03 1.75 -5.90; Ni -2.03 1.75 5.90; Ni 2.03 1.75 5.90; Ni 2.03 1.75 -5.90; Ni 2.02 -3.21 -5.90; Ni -2.02 -3.21 -5.90; Ni -2.02 -3.21 5.90; Ni 2.02 -3.21 5.90; Ni -6.08 0.10 -3.59; Ni -6.08 0.10 3.59; Ni 6.08 0.10 3.59; Ni 6.08 0.10 -3.59; Ni 0.00 0.12 7.10; Ni 0.00 0.12 -7.10; Al 0.00 -2.37 -7.09; Al 0.00 -2.37 7.09; Al 0.00 2.60 7.07; Al 0.00 2.60 -7.07; Ni -4.05 0.13 -7.10; Ni -4.05 0.13 7.10; Ni 4.06 0.13 7.10; Ni 4.06 0.13 -7.10; Al -4.05 -2.36 -7.07; Al -4.05 -2.36 7.07; Al 4.05 -2.36 -7.07; Al 4.05 -2.36 7.07; Al -6.08 -0.72 -5.92; Al -6.08 -0.72 5.92; Al 6.08 -0.72 5.92; Al 6.08 -0.72 -5.92; Al -2.03 0.94 -8.26; Al -2.03 0.94 8.26; Al 2.03 0.94 -8.26; Al 2.03 0.94 8.26; Ni 0.00 -4.84 -7.11; Ni 0.00 -4.84 7.11; Ni -2.02 -1.54 8.26; Ni -2.02 -1.54 -8.26; Ni 2.03 -1.54 -8.26; Ni 2.03 -1.54 8.26; Ni -2.02 3.42 8.24; Ni -2.02 3.42 -8.24; Ni 2.02 3.42 8.24; Ni 2.02 3.42 -8.25; Al 0.00 -0.72 -9.42; Al 0.00 -0.72 9.42; Ni 0.00 1.77 9.39; Ni 0.00 1.77 -9.39; Ni 0.00 -3.18 -9.41; Ni 0.00 -3.18 9.41; Al -4.05 -0.72 -9.42; Al -4.05 -0.72 9.42; Al 4.05 -0.72 -9.42; Al 4.05 -0.72 9.42; Al -6.08 0.94 -8.26; Al -6.08 0.94 8.26; Al 6.08 0.94 8.26; Al 6.08 0.94 -8.26; Al 0.00 4.24 -9.42; Al 0.00 4.24 9.42; Ni -4.05 1.77 -9.40; Ni -4.05 1.77 9.40; Ni 4.05 1.77 9.40; Ni 4.05 1.78 -9.40; Ni 2.03 0.09 -10.62; Ni -2.03 0.09 -10.62; Ni -2.03 0.09 10.62; Ni 2.03 0.09 10.62; Al 2.03 -2.38 -10.60; Al -2.03 -2.38 -10.60; Al -2.03 -2.38 10.60; Al 2.03 -2.38 10.60; Al 2.03 2.58 10.59; Al -2.02 2.58 -10.59; Al 2.03 2.58 -10.59; Al -2.02 2.58 10.59; Al 0.00 0.93 -11.67; Al 0.00 0.93 11.67; Ni 0.00 -1.59 -11.72; Ni 0.00 -1.59 11.72; Ni 0.00 3.37 -11.72; Ni 0.00 3.37 11.72; Ni -6.07 0.09 -10.62; Ni -6.07 0.09 10.63; Ni 6.08 0.09 -10.62; Ni 6.08 0.09 10.62; Al 0.00 -4.03 -11.67; Al 0.00 -4.03 11.67; Al -4.05 0.93 -11.67; Al 4.05 0.93 -11.67; Al -4.05 0.93 11.67; Al 4.05 0.93 11.67; Ni -4.05 -1.59 -11.72; Ni 4.05 -1.59 -11.72; Ni -4.05 -1.59 11.72; Ni 4.05 -1.59 11.72; Al -2.02 -0.72 -12.98; Al 2.03 -0.72 -12.98; Ni -2.02 1.77 -12.98; Ni 2.03 1.77 -12.98; Ni -2.02 -3.19 -12.98; Ni 2.03 -3.19 -12.98; Al -6.07 -0.72 -12.98; Al 6.08 -0.72 -12.98"}, "run_times": ["relaxations with the learned potential PET-MAD, which propose the guest's sites, 3 runs (128 to 176 atoms): 45 to 219 s each on 16 vCPUs (AMD EPYC, Intel Xeon).", "r²SCAN relaxation, 10 runs (128 to 176 atoms): 86 to 403 s each on 8 vCPUs (AMD EPYC).", "r²SCAN single point, with a search for lower electronic states, in the DFT code, 10 runs (128 to 176 atoms): 30 to 116 s each on one H200.", "r²SCAN single point, with a search for lower electronic states, in the DFT code, 6 runs (128 to 432 atoms): 40 to 182 s each on one H100.", "PBEsol stresses of the perfect crystal, for its lattice, in the DFT code (2 atoms): 5 s on 16 vCPUs (AMD EPYC).", "PBEsol single point, with a search for lower electronic states, in the DFT code, 4 runs (128 to 176 atoms): 20 to 38 s each on one H200.", "PBEsol single point, with a search for lower electronic states, in the DFT code, 3 runs (128 to 176 atoms): 56 to 456 s each on 16 vCPUs (AMD EPYC).", "RPBE stresses of the perfect crystal, for its lattice, in the DFT code (2 atoms): 7 s on 16 vCPUs (AMD EPYC).", "RPBE single point, with a search for lower electronic states, in the DFT code, 3 runs (128 to 176 atoms): 25 to 35 s each on one H200.", "RPBE single point, with a search for lower electronic states, in the DFT code, 3 runs (128 to 176 atoms): 88 to 394 s each on 16 vCPUs (AMD EPYC).", "r²SCAN relaxation, 5 runs (176 atoms): 15 to 30 s each on one H200.", "RPBE single point, with a search for lower electronic states, in the DFT code (176 atoms): 31 s on one H100.", "r²SCAN relaxation (432 atoms): 15 s on one H100."]}